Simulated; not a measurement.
{"formula": "SrLaAsSe", "space_group": "R3m", "property": "point defect", "of": {"defect": "As vacancy"}, "method": {"name": "DD-RSH-CAM supercell at one k-point, with the atoms held where r²SCAN+rVV10 left them after a search in PBEsol, and corrected for its size", "program": "VASP 6.6.1, with our DFT code for the band gap and the permittivities, and pydefect 0.10.1 for the correction", "known_error": "Seven anion vacancies' levels were 0.2 eV from measured ones on average."}, "notes": ["Charges from +3 to +1 were calculated, in a supercell of 48 atoms whose images lie 11.7 Å apart. There, at one mean-value k-point, away from Γ, VASP relaxed six defect structures with PBEsol, and then, with r²SCAN+rVV10, the best at each charge that the defect held. A relaxation stops, often at its first step in the second functional, once it is predicted to gain under 4 meV more in the first or 8 meV in the second, and that gain is counted. One that runs out of steps may have up to 50 meV left. The size correction (after Kumagai and Oba) uses a static permittivity of 14.8 to 19.6 by axis.", "A shallow level's depth isn't the hybrid's own, since the model takes its mass and permittivity from the study in r²SCAN.", "The remaining notes are on the crystal's structure and ground state.", "The gap in r²SCAN+rVV10 is typically 20 to 30% too narrow, by our tests."], "caution": "Some of these results are doubtful; see the notes after them.", "values": {"host_band_gap_eV": 1.47, "stable_charges": [3, 2, 1, 0], "further_charges_may_be_stable": true, "transition_levels": [{"charges": "+3/+2", "above_valence_band_eV": 0.47, "below_conduction_band_eV": 0.99}, {"charges": "+2/+1", "above_valence_band_eV": 1.34, "below_conduction_band_eV": 0.12}, {"charges": "+1/0", "above_valence_band_eV": 1.45, "below_conduction_band_eV": 0.02, "kind": "shallow donor"}]}, "structure": {"cell": {"a": 4.402, "c": 21.583}, "sites": [["Sr", "3a", 0, 0, 0], ["La", "3a", 0, 0, 0.4933], ["As", "3a", 0, 0, 0.753], ["Se", "3a", 0, 0, 0.2456]], "relaxed_in": "r²SCAN+rVV10", "starting_structure": "a calculated one from the Alexandria database"}, "ground_state": {"method": "r²SCAN+rVV10", "program": "our DFT code", "energy_above_hull_meV_per_atom": 65, "magnetic_order": "none"}, "notes_on_the_results": {"notes": ["VASP then ran DD-RSH-CAM on three of the defect's structures and on the perfect cell, with the atoms held. Those are the states that were stable in r²SCAN or might become so, and the hybrid hasn't tested any other charge. The valence-band top is the perfect cell's highest level, moved by r²SCAN's step from its k-point to the true top, and the gap of 1.5 eV is DD-RSH-CAM's by our DFT code. DD-RSH-CAM's share of exact exchange falls from 100% at short range to 13% at long range, which is the inverse of the crystal's electronic permittivity, and is half way between at 0.4 Å.", "As the Fermi level rises through the gap, the defect's charge goes from +3 to +2, then +1, then 0. (+3/+2) lies 0.47 eV above the valence-band top and 0.99 eV below the conduction-band bottom. (+2/+1) lies 1.34 eV above the valence-band top and 0.12 eV below the conduction-band bottom. (+1/0) is shallow: no supercell had that charge, and a hydrogen-like model with a calculated band mass of 0.36 free-electron masses binds it by roughly 0.016 eV. No negative state was found to be stable in the gap.", "Counting from the valence-band top, the study from r²SCAN+rVV10's energies, in HSE06's gap of 1.4 eV, has (+3/+2) at 0.25 eV; (+2/+1) at 1.23 eV; (+1/0) shallow, about 0.016 eV from the conduction-band bottom by a hydrogen-like model. That puts (+3/+2) 1.11 eV and (+2/+1) 0.14 eV below HSE06's conduction-band bottom.", "At a charge of +3, its 3 nearest La (at first 3.00 Å away) move about 0.25 Å outwards, and its 3 nearest Sr (at first 3.15 Å away) move about 0.2 Å outwards. At a charge of +2, with one unpaired electron and 58% of the atoms' spin on three La, its 3 nearest La (at first 3.00 Å away) move about 0.15 Å outwards, and its 3 nearest Sr (at first 3.15 Å away) move about 0.1 Å outwards. At a charge of +1, its 3 nearest La (at first 3.00 Å away) move about 0.05 Å outwards, and its 3 nearest Sr (at first 3.15 Å away) move by under 0.05 Å on average.", "Much of the conduction-band bottom lies on La, whose 4f levels r²SCAN+rVV10 misplaces, so the defect's levels are less sure than usual. No run was made at a charge of 0, so a deeper state there isn't ruled out. No run was made at a negative charge, since the search stops where PBEsol shows no level of the defect's own for more electrons, so such a state isn't ruled out. No search was made for a distortion that traps its electron on the host's atoms, and one so light is taken to stay free.", "The study in r²SCAN has these doubts, which the hybrid hasn't tested. With the Fermi level at the valence-band top, Se on As's site and a distant vacancy of Se together cost 0.8 eV less, so there this vacancy may turn into such a pair."]}, "run_times": {"this_property": ["Our DFT code, r²SCAN DFPT permittivity and Born charges with their ground state (4 atoms, 196 k-points, further k-points of its own for the field's response): 71 s on 4 vCPUs (AMD EPYC).", "Our DFT code, RPA@r²SCAN dielectric matrix at one q-point with its ground state (4 atoms, 4 k-points, 1,084 empty bands, 150 eV screening cutoff): 10 s on 16 vCPUs (Intel Xeon).", "Our DFT code, DD-RSH-CAM single point (4 atoms, 108 k-points): 30 s on 16 vCPUs (Intel Xeon).", "Our DFT code, r²SCAN single point, 2 runs (4 atoms): 5 s (108 k-points) and 9 s (338 k-points) on 4 vCPUs (AMD EPYC).", "Our DFT code, r²SCAN single point with band energies, 3 runs (4 atoms): from 5 s (108 k-points, bands at 8 k-points) to 11 s (108 k-points, bands at 69 k-points) on 4 vCPUs (AMD EPYC), summing to 24 s.", "Our DFT code, HSE06 single point (4 atoms, 108 k-points): 16 s on 16 vCPUs (AMD EPYC).", "Our DFT code, r²SCAN DFPT Γ-point phonons, permittivity and Born charges with their ground state (4 atoms, 196 k-points, further k-points of its own for the field's response): 23 s on 16 vCPUs (AMD EPYC).", "pydefect, finite-size charge corrections, 12 runs: 2 to 3 s each on 4 vCPUs (AMD EPYC), summing to 35 s.", "Its runs, timed or not, include those on the perfect crystal, and the semilocal search for the defect's structures."]}}